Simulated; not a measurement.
{"formula": "InTi4Te8", "space_group": "R-3m", "property": "Bader charges", "method": {"name": "r²SCAN+rVV10, with Bader's analysis of the density", "program": "our DFT code", "known_error": "In our tests on over 100 crystals, our DFT code's and VASP's mean charges of an element differed by 0.01 e in the median, and by about 0.3 e at most, in perchlorates, where our DFT code's match a calculation with all the electrons."}, "notes": ["A Bader charge is not an oxidation state: in a salt it's usually smaller, and in an alloy it also counts how the atoms share the space.", "Our own script averages the atoms' charges, and gives any maximum of the density on a bond between two like atoms of a non-metal or metalloid to those atoms.", "Electrons between the atoms, as in an electride, count as an atom's unless the density has a maximum there.", "The values leave out spin–orbit coupling."], "caution": "The crystal's structure or ground state is in some doubt; see the notes after the results.", "values": {"mean_charges_e": {"In": 0.72, "Ti": 1.47, "Te": -0.83}, "mean_basin_volumes_Å3": {"In": 23.9, "Ti": 11.2, "Te": 39.5}}, "structure": {"cell": {"a": 7.654, "c": 22.822}, "sites": [["In", "3a", 0, 0, 0], ["Ti", "3b", 0, 0, 0.5], ["Ti", "9d", 0.5, 0, 0.5], ["Te", "6c", 0, 0, 0.2409], ["Te", "18h", 0.1654, 0.8346, 0.5738]], "relaxed_in": "r²SCAN+rVV10", "starting_structure": "a calculated one from the Alexandria database"}, "ground_state": {"method": "r²SCAN+rVV10", "program": "our DFT code", "energy_above_hull_meV_per_atom": 44, "magnetic_order": "ferromagnetic"}, "notes_on_the_results": {"notes": ["The remaining notes are on the crystal's structure and ground state.", "DFT often gives a metal weak moments that the real one lacks, so this one's may not be real."]}, "run_times": {"this_property": ["Our DFT code, r²SCAN+rVV10 single point with Bader charges (13 atoms, 245 k-points, spin-polarised): 85 s on 16 vCPUs (Intel Xeon)."]}}